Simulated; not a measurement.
{"what": "Modifying a surface, as before an etch: H replaced by Br, on Si(110), with one H on each top Si atom", "coverage": "12 exchanges in the cell, which is 9.6 per nm², or 2 for each (1×1) cell of the unreconstructed face", "series": "The coverage changes, through 1, 3, 6, 9 and 12 in the cell.", "method": "Plane-wave PAW DFT in our DFT code, with a smooth cutoff centred on 570 eV, a Γ-centred 3×3 mesh, a dipole correction, and Gaussian smearing of 0.02 eV, extrapolated to zero. Slabs and gases were relaxed in r²SCAN+rVV10. RPBE, rev-vdW-DF2 and HSE06 are single points on the r²SCAN+rVV10 structures and lattice, and of those only rev-vdW-DF2 has dispersion. The cell keeps the untreated lattice, so a modified layer can be strained. Energies have no zero-point, thermal or spin–orbit terms, and none is a barrier. Each slab's energy had a search for lower electronic states, spin-polarised ones included (a lighter one in HSE06). Each gas is the lowest of a few shapes, in each functional's own lowest spin, which needn't be the measured ground state.", "starting_surface": "H₂₄Si₆₀, over 125.4 Å². The slab was cut from the bulk crystal, with 5 atomic layers and an H-capped back. The lowest layer and its H are held.", "search": "Basin hopping with short anneals, on the learned potentials PET-MAD-XS and PET-MAD-S (1.6), which have no spin, tried 18,654 structures, with the added atoms on the surface, in its bonds and beneath it. From the lowest, 200 more were tried on another learned potential. The lowest structures on like materials and with other added elements were also tried here, first on a learned potential. The surface's own atoms could move, but none was added or lost beyond the exchange, which fixes only the net composition. A structure didn't count if a molecule had come off (but for a hydride that hydrogen bonds hold), if two like added atoms had bonded, if one lay among the held atoms, or if it stood over 6 Å above the starting top. DFT calculated 17 of them and relaxed 2, with PET-MAD-S choosing the optimiser's steps. The lowest in this cell needn't be the real surface's form, nor one that it can reach.", "known_errors": "This kind's check against measurements passed for structures, and missed for energies and levels. In r²SCAN+rVV10, 25 bond lengths of adatoms on metals, Si and Ge were off by a mean 1.3% (0.03 Å), and the commonest site was right in all 30 layers, though for I on Ni(100) the lowest structure was a rebuilt one, and not the measured overlayer. It overbound H, O, Cl and I on metals by a mean 12% of the bond to the free atom (0.41 eV in 14 cases, against a mark of 8%), and by 28% in the four with a halogen. On those 14, rev-vdW-DF2 erred by 12% and RPBE by 5%. They take the lowest calculated coverage, which can be below the measured one. In r²SCAN+rVV10, eight changes of a work function, ionisation energy or electron affinity were off by a mean 38% (0.51 eV, against a mark of 25%), and 11 of 12 measured signs were right. The largest error was 87% (2.6 eV), for O on diamond, where the search found a rebuilt layer that the real surface needn't have. No binding energy was checked on a semiconductor. Against nine measured enthalpies of reactions among main-group gases, the bare electronic energies were off by a mean 2% (0.16 eV) in r²SCAN+rVV10, 8% in RPBE, 5% in rev-vdW-DF2 and 2% in HSE06. Against four of tungsten's fluorides, which also lack spin–orbit coupling, r²SCAN+rVV10 overbound by a mean 7% (0.9 eV). Removal energies haven't been checked against measurements, and aren't etch rates. They can jump by several eV between coverages, with how well the hole heals. Of about 1,600 whose remaining atoms another calculation also reached, a fifth were over 10% lower with the rest in its lowest known form. RPBE's removal energies can be far below the others'. In one test each on Si, TiN and HfO₂, relaxing the slabs in RPBE at its own volume raised them by 1, 5 and 19% (up to 0.65 eV), which closed under a fifth of that difference. A second search, twice as hard and from another seed, ended over 0.05 eV a cell above or below the first in 3 of 78 plain overlayers, and in 33 of 76 rebuilt layers. Those 33 differed by a median 3% of the mean reaction energy (0.04 eV), and four by over 10%. On the same structures and one k-point, VASP differed from our DFT code by a mean 0.7% in both 173 reaction energies (0.01 eV) and 100 removal energies (0.03 eV). Lower structures can still have been missed. A rebuilt layer's shift of levels depends on the structure that its search ended in, which all the methods share. In 76 such layers a second search moved it by a mean 22% (0.24 eV) in r²SCAN+rVV10, and by up to 2 eV, with a change of sign. It moved 78 plain overlayers' shifts by a mean 4%, and seven of those by 0.05 to 0.5 eV.", "lowest_structure_in_r²SCAN+rVV10": "Back bonds broken in the cell, besides those of the atoms that were exchanged: 3. Added atoms that lie beneath a neighbour: 0. Atoms other than H, N, O, S and halogens that lie over 1.2 Å from the starting places that they best match: 6 Si (up to 4.0 Å). New bonds among the surface's own atoms: 3 Si–Si.", "reaction_energies_eV (negative is downhill)": [{"reaction": "H(surface) + HBr(g) → Br(surface) + H₂(g)", "mean_from_the_starting_surface": {"r²SCAN+rVV10": -0.64, "RPBE": -0.27, "rev-vdW-DF2": -0.63, "HSE06": -0.36}, "methods_on_its_sign": "they agree", "mean_from_9_to_12_in_the_cell": {"r²SCAN+rVV10": -0.4, "RPBE": 0.19, "rev-vdW-DF2": -0.39, "HSE06": -0.01}}, {"reaction": "H(surface) + 1/2 Br₂(g) → Br(surface) + 1/2 H₂(g)", "mean_from_the_starting_surface": {"r²SCAN+rVV10": -1.16, "RPBE": -0.74, "rev-vdW-DF2": -1.07, "HSE06": -0.91}, "methods_on_its_sign": "they agree"}], "taking_off_an_atom": {"about": "The energy to take one atom of the surface into the gas, alone or with ligands from within 5 Å. PET-MAD-S ranked up to 12 unlike atoms that have enough within that reach, mostly with only their own and the nearest others, and DFT relaxed what the easiest of those left behind. That had no further search, so each value is an upper bound on its reaction's energy in this cell. A lone atom was taken from a modified site. Bonds and moves are net changes, since a like atom can drop into the hole. Only these products were tried.", "from_this_surface": [{"leaves_as": "SiBr(g)", "its_unpaired_electrons_in_r²SCAN+rVV10": 1, "energy_eV": {"r²SCAN+rVV10": 5.33, "RPBE": 3.92, "rev-vdW-DF2": 4.8, "HSE06": 4.98}, "methods_on_the_sign": "they agree", "bonds_cut": {"Si–Si": 3}, "its_ligands": "It had 1 of its 1 ligand already.", "atoms_tried": 6, "largest_move_of_the_rest_Å": 0.65, "doubts": ["Some of these results are doubtful; see the notes after them."], "notes_on_the_results": {"doubts": ["It has little or no gap in r²SCAN+rVV10, and the mesh was chosen for a slab with one."]}}, {"leaves_as": "SiBr₂(g)", "its_unpaired_electrons_in_r²SCAN+rVV10": 0, "energy_eV": {"r²SCAN+rVV10": 4.15, "RPBE": 2.11, "rev-vdW-DF2": 3.49, "HSE06": 3.43}, "methods_on_the_sign": "they agree", "bonds_cut": {"Si–Si": 3, "Si–Br": 1}, "net_bonds_gained_by_the_rest": {"Si–Si": 2}, "its_ligands": "It had 1 of its 2 ligands, and took 1 from other atoms.", "atoms_tried": 6, "largest_move_of_the_rest_Å": 1.08}, {"leaves_as": "SiBr₄(g)", "its_unpaired_electrons_in_r²SCAN+rVV10": 0, "energy_eV": {"r²SCAN+rVV10": 4.28, "RPBE": 1.65, "rev-vdW-DF2": 3.92, "HSE06": 3.25}, "methods_on_the_sign": "they agree", "bonds_cut": {"Si–Br": 3, "Si–Si": 3}, "net_bonds_gained_by_the_rest": {"Si–Si": 1}, "its_ligands": "It had 1 of its 4 ligands, and took 3 from other atoms.", "atoms_tried": 4, "largest_move_of_the_rest_Å": 0.99}], "from_the_starting_surface": [{"leaves_as": "SiH(g)", "its_unpaired_electrons_in_r²SCAN+rVV10": 1, "energy_eV": {"r²SCAN+rVV10": 6.34, "RPBE": 5.36, "rev-vdW-DF2": 5.85, "HSE06": 6.21}, "methods_on_the_sign": "they agree", "bonds_cut": {"Si–Si": 3}, "net_bonds_gained_by_the_rest": {"Si–Si": 2}, "its_ligands": "It had 1 of its 1 ligand already.", "atoms_tried": 2, "largest_move_of_the_rest_Å": 1.29, "doubts": ["Some of these results are doubtful; see the notes after them."], "notes_on_the_results": {"doubts": ["It has little or no gap in r²SCAN+rVV10, and the mesh was chosen for a slab with one."]}}]}, "the_modified_layer": {"about": "All in r²SCAN+rVV10, as means over each group. For the surface's own atoms, two numbers are the values before and after the modification. Bonds are judged by distance. A back bond joins two of the starting surface's atoms, other than H and terminal groups, and counts as broken once it's 25% longer or another atom has gone into it. ICOHP (more negative for a stronger covalent bond, and not a bond energy) and the bond order ICOBI come from our DFT code's own, still provisional projection, and compare only between bonds of the same elements. Bader's charges are left out where their basins are in doubt. Löwdin's depend on the projection, and show only trends.", "added_atoms": [{"atoms": "12 Br, bonded to 1 Si", "height_over_those_Å": 1.85, "Bader_charge_e": -0.67, "Löwdin_charge_e": -0.14, "Br–Si": {"length_Å": 2.229, "ICOHP_eV": -6.3, "ICOBI": 0.91}}], "lowest_and_highest_added_atom_over_the_starting_top_Å": [-1.46, 2.33], "mean_distance_to_the_nearest_like_added_atom_Å": {"Br": 3.61}, "the_surface's_atoms": [{"atoms": "12 Si, bonded to 1 Br of the added atoms", "rise_Å": 0.49, "Bader_charge_e": [0.5, 0.59], "change_of_Löwdin_charge_e": 0.18, "back_bonds_an_atom": {"before": 3.2, "kept": 2.8, "broken": 0.5, "new": {"Si": 0.2}}, "kept_back_bonds": {"to": "Si", "length_Å": [2.347, 2.345], "ICOHP_eV": [-5.56, -5.48], "ICOBI": [0.944, 0.889]}}], "broken_back_bonds_in_the_cell": 3}, "levels_eV": {"about": "The edges are the highest filled and lowest empty levels on the mesh, from the vacuum over the top face. The whole slab's are often states of its untreated back, so the upper half's take only levels with a third or more of their weight above about the starting slab's middle, and can jump by 1 eV or more as a level crosses that share. They are a thin slab's, which may be surface states, and aren't the bulk's ionisation energy or electron affinity.", "edges": {"r²SCAN+rVV10": {"before": {"whole_slab": [-4.82, -3.59], "upper_half": [-4.82, -3.59]}, "after": {"whole_slab": [-5.79, -4.67], "upper_half": [-5.79, -4.67]}}, "HSE06": {"before": {"whole_slab": [-5.05, -3.4], "upper_half": [-5.05, -3.4]}, "after": {"whole_slab": [-6.1, -4.56], "upper_half": [-6.1, -4.56]}}}, "rise_of_the_vacuum_level_over_the_held_atoms'_potential": {"r²SCAN+rVV10": 1.0, "RPBE": 0.88, "rev-vdW-DF2": 0.92, "HSE06": 1.08}}, "other_structures": {"others_that_r²SCAN+rVV10_relaxed_to_within_0.01_to_0.2_eV_a_cell": 0, "some_with_other_sites_or_bonds (which needn't be the next lowest)": [{"r²SCAN+rVV10_energy_above_this_one_eV_a_cell": 1.12, "added_atoms": "12 Br bonded to 1 Si. Broken bonds of the surface's own: 0."}]}, "structure": {"about": "Relaxed in r²SCAN+rVV10, in Cartesian Å, and without its 48 deepest atoms.", "cell": [[11.531, 0.0, 0.0], [0.0, 10.872, 0.0], [0.0, 0.0, 30.0]], "added": ["Br 1.92 2.94 14.42", "Br 5.77 2.94 14.42", "Br 9.61 2.94 14.42", "Br 0.00 10.46 13.17", "Br 3.85 10.46 13.17", "Br 7.69 10.46 13.17", "Br 0.00 6.67 12.74", "Br 7.69 6.67 12.74", "Br 3.85 6.67 12.74", "Br 9.61 9.31 10.63", "Br 5.77 9.31 10.63", "Br 1.92 9.31 10.63"], "others": ["Si 5.76 2.44 12.26", "Si 1.92 2.44 12.26", "Si 9.61 2.44 12.26", "Si 7.69 1.24 11.65", "Si 3.84 1.24 11.65", "Si 11.53 1.24 11.65", "Si 3.84 5.50 10.85", "Si 7.69 5.50 10.85", "Si 0.00 5.50 10.85", "Si 5.77 4.20 10.78", "Si 1.92 4.20 10.78", "Si 9.61 4.20 10.78", "Si 3.85 1.40 9.19", "Si 7.69 1.40 9.19", "Si 0.00 1.40 9.19", "Si 1.92 2.76 8.92", "Si 5.77 2.76 8.92", "Si 9.61 2.76 8.92", "Si 3.84 6.77 8.88", "Si 7.69 6.77 8.88", "Si 0.00 6.77 8.88", "Si 9.61 8.07 8.78", "Si 1.92 8.07 8.78", "Si 5.77 8.07 8.78"]}, "second_code": {"method": "r²SCAN+rVV10 single points on the same structures, in our DFT code and in VASP (600 eV), in eV. Both use one k-point, so they compare the codes and aren't converged values.", "H(surface) + HBr(g) → Br(surface) + H₂(g)": {"our DFT code": -0.64, "VASP": -0.62}, "taking off SiBr₄(g)": {"our DFT code": 4.3, "VASP": 4.32}}, "run_times": ["r²SCAN+rVV10 relaxation of the starting surface in our DFT code, with other functionals' single points (84 atoms): 344 s on 16 vCPUs (AMD EPYC).", "r²SCAN+rVV10 relaxations of a gas in our DFT code, with other functionals' single points, 7 runs (2 to 5 atoms): 29 to 682 s each on 8 vCPUs (AMD EPYC, Intel Xeon).", "relaxations with the treatment undone, on the learned potential PET-MAD-S (1.6): 121 s on 16 vCPUs (Intel Xeon).", "r²SCAN+rVV10 relaxations of the surfaces that products leave behind, in our DFT code, with other functionals' single points, 2 runs (82 atoms): 886 to 12,534 s each on 16 vCPUs (AMD EPYC, Intel Xeon).", "HSE06 single points in our DFT code, from r²SCAN+rVV10's states (84 atoms): 1,144 s on 32 vCPUs (Intel Xeon).", "a look for atoms to remove, on the learned potential PET-MAD-S (1.6), 2 runs: 26 to 35 s each on 16 vCPUs (Intel Xeon).", "basin hopping on the learned potentials PET-MAD-XS and PET-MAD-S (1.6), 2 runs (84 atoms): 1,770 to 1,873 s each on 16 vCPUs (AMD EPYC).", "relaxations with a learned potential, and not DFT, 3 runs (84 atoms): 1 to 20 s each on one shared H100.", "r²SCAN+rVV10 relaxations of a coverage's candidates in our DFT code, with other functionals' single points (84 atoms): 2,786 s on 16 vCPUs (Intel Xeon).", "HSE06 single points in our DFT code, from r²SCAN+rVV10's states (84 atoms): 111 s on one H100.", "single point with r²SCAN+rVV10 in our DFT code, 3 runs (79 to 84 atoms): 57 to 161 s each on 16 vCPUs (Intel Xeon, Intel Xeon 6975P-C)."]}